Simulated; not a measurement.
{"formula": "CaMn(SeO4)2", "space_group": "I-4m2", "property": "lattice thermal conductivity", "of": {"temperature_K": 600}, "method": {"name": "the phonons' Boltzmann equation with three-phonon, four-phonon and isotope scattering but none by spins, and wave-like tunnelling between branches, on forces from r²SCAN+U", "program": "The DFT code, phono3py 4.13 and FourPhonon 1.3, with our own scripts for the force constants", "known_error": "In our tests near 300 K, some in PBEsol, crystals that were too anharmonic for this method or had imaginary modes came out at 0.3 to 4 times the measured value."}, "notes": ["The crystal is taken as perfectly ordered, and any mixing of its elements on one kind of site, as in a solid solution, would usually lower the conductivity, and greatly if their masses differ widely.", "An element's sites are numbered in the order in which the structure lists them.", "Wavevectors q are in the reciprocal axes of the conventional cell.", "The remaining notes are on the crystal's structure and ground state.", "In our tests on oxides of divalent Mn or Ni, the gap in r²SCAN with a U was mostly too narrow, by up to 1.8 eV.", "r²SCAN+U can choose the wrong magnetic order, or give one to a crystal that really has none."], "caution": "Some of these results are doubtful; see the notes after them.", "structure": {"cell": {"a": 7.098, "c": 6.198}, "sites": [["Ca", "2a", 0, 0, 0], ["Mn", "2c", 0, 0.5, 0.25], ["Se", "2b", 0, 0, 0.5], ["Se", "2d", 0, 0.5, 0.75], ["O", "8i", 0.1825, 0, 0.6647], ["O", "8i", 0.3224, 0, 0.0802]], "relaxed_in": "r²SCAN+U (U = 1.7 eV on Mn)", "starting_structure": "a calculated one from the Alexandria database"}, "values": {"conductivity_W_per_m_K": null}, "ground_state": {"method": "r²SCAN+U", "program": "dft", "energy_above_hull_meV_per_atom": 65, "magnetic_order": "antiferromagnetic"}, "notes_on_the_results": {"notes": ["The conductivity isn't settled, since at 600 K the calculated widths of its phonons are on average 13.6% of their frequencies, and we trust this perturbation theory only up to 8%. Without four-phonon scattering, whose calculated rates are unsure once they are so high, the mean width would be 7.5%. The fitted force constants give no imaginary phonon.", "The solution itself came to 1.09 W/(m K), as a mean over directions. That and the figures below may be far off, and count as no values. In our tests, crystals that were too anharmonic mostly came out at 0.4 to 0.9 times their measured conductivities, but CuI at 4 times. The force constants were fitted to the forces in 58 randomly displaced supercells, with Born charges found by perturbation theory with PBEsol+U, on the crystal as relaxed in that, with a U of 3.9 eV on Mn.", "By direction, the solution came to 1.02 W/(m K) in the plane of a and b, and 1.22 along c.", "The forces are those of the antiferromagnetic state that was calculated, at 0 K. Its spins then have less symmetry than the crystal, so the fit averages the force constants over their domains, and misses the harmonic forces by 1.0%. Heat that the spins carry is left out, and so is their scattering of phonons. That scattering would lower the lattice's part, above all where the spins are disordered. In our test at 300 K, MnF₂, MnO and MnTe, and NiO and Fe₂O₃ with a U, came out at 0.7 to 1.4 times their measured conductivities, but Cr₂O₃ at 3.4 times.", "The heat capacity is 2.89 MJ/(m³ K). In displacements as large as classical thermal motion's, the cubic forces are 23% of the harmonic ones. The strongest bonds set that figure, which says little of a loosely held atom. Over all the modes, most of which carry little heat, the phonons' widths are on average 13.6% of their frequencies, and would be 7.5% without four-phonon scattering. Four-phonon collisions make 30% of the scattering of those that carry the heat.", "Half of the heat is carried by phonons below 67 cm⁻¹, and nine tenths below 358, in a spectrum that reaches 959 and whose widest gap runs from 493 to 826. Half is carried by free paths of over 1.2 nm, in modes that hold 1.7% of the heat capacity. Half is carried by phonons that are faster than 2.3 km/s, and half by those that live longer than 0.56 ps. These medians follow whichever modes still carry the heat, so more scattering can raise them.", "By frequency, in steps of 50 cm⁻¹ from zero, the shares of the heat are 33, 26, 14, 5, 4, 4, 2, 4, 1 and 2%, with 3% above 500. By branch, counted from the lowest at each wavevector, the first 6 carry 25, 18, 14, 3, 3 and 3%, and the other 30 together 35%.", "These are the 8 modes with the largest shares of the heat on this mesh of 686 wavevectors, each with its number of equivalent wavevectors, its frequency, speed and lifetime, and their joint share: branch 1 at q = (1/7, 0, 0), ×4, 11 cm⁻¹, 1.7 km/s, 38 ps, 5.6%; branch 2 at q = (1/7, 0, 0), ×4, 21 cm⁻¹, 3.1 km/s, 8.2 ps, 4.1%; branch 3 at q = (0, 0, 1/7), ×2, 55 cm⁻¹, 7.0 km/s, 2.2 ps, 3.4%; branch 3 at q = (1/7, 0, 1/7), ×8, 64 cm⁻¹, 6.0 km/s, 0.92 ps, 3.2%; branch 3 at q = (1/7, 0, 0), ×4, 38 cm⁻¹, 5.3 km/s, 1.7 ps, 2.5%; branch 1 at q = (1/7, 0, 1/7), ×8, 26 cm⁻¹, 2.5 km/s, 3.1 ps, 2.0%; branch 2 at q = (1/7, 0, 1/7), ×8, 36 cm⁻¹, 3.3 km/s, 1.8 ps, 1.9%; branch 1 at q = (2/7, 1/7, 0), ×8, 42 cm⁻¹, 4.0 km/s, 1.4 ps, 1.6%. The modes nearest Γ also stand for the longer waves that the mesh misses, so their shares, and those of the lowest frequencies, depend on the mesh. The four-phonon rates are sampled at random, so the lifetime and share of a mode that is scattered mostly that way can be far off.", "It would be 32% higher without four-phonon scattering, the same with one isotope of each element, and the same by relaxation times, which treat every collision as resisting the flow. Tunnelling between modes gives 53% of it, or 0.57 W/(m K), which is left out of the shares of the heat above. Our own correction for the longest sound waves, which phono3py's mesh samples poorly, gives 6% of the conductivity. In grains of 100 nm, whose walls scatter every phonon, it is 1.05 W/(m K), or 96% as much. That includes 0.57 W/(m K) of tunnelling, which was calculated again with the walls' scattering added to the modes' widths. Of the heat in those grains, tunnelling aside, half is carried below 74 cm⁻¹ and nine tenths below 363, and the lowest three branches carry 54%. With tunnelling, the conductivity within such a grain is 0.98 W/(m K) along a, 0.98 along b and 1.20 along c. Tunnelling isn't calculated again for the mean values without four-phonon scattering and with one isotope of each element, but is held at 0.57 W/(m K).", "By the fitted force constants, the lowest optical mode at Γ is 60 cm⁻¹, moving the atoms mostly perpendicular to c, with 100% of its kinetic energy on O (55% on O2 and 45% on O1); and the lowest mode of the waves that double the cell, at q = (1/2, 0, 1/2), is 51 cm⁻¹, moving the atoms mostly perpendicular to c, with 57% of its kinetic energy on O (29% on O2 and 28% on O1), 24% on Se (15% on Se1) and 12% on Ca. A mode can be low because its atoms are heavy, so these shares needn't show which atom is held most loosely.", "At 600 K its phonons are strongly damped. Heat then also shifts their frequencies, which is left out, and can change the value by a third or more.", "A separate calculation of its harmonic spectrum, by frozen waves, found no imaginary mode at its own wavevectors."]}, "run_times": {"this_property": ["Drawing of randomly displaced supercells: 2 s on 4 vCPUs (AMD EPYC).", "r²SCAN+U single point, 62 runs (spin-polarised): from 13 s (72 atoms, 4 k-points) to 62 s (120 atoms, 6 k-points) on 16 vCPUs (AMD EPYC), summing to 34 min.", "PBEsol+U single point (24 atoms, 32 k-points, spin-polarised): 16 s on 4 vCPUs (AMD EPYC).", "PBEsol+U single point (24 atoms, 120 k-points, spin-polarised): 15 s on 16 vCPUs (AMD EPYC).", "PBEsol+U relaxation (24 atoms, 32 k-points, spin-polarised, 6 steps): 14 s on 16 vCPUs (AMD EPYC).", "PBEsol+U single point with band energies, 2 runs (24 atoms, 120 k-points, spin-polarised): 18 s (bands at 14 k-points) and 30 s (bands at 57 k-points) on 16 vCPUs (AMD EPYC).", "PBEsol+U DFPT permittivity and Born charges with their ground state (24 atoms, 32 k-points, further k-points of its own for the field's response, spin-polarised): 33 s on 16 vCPUs (AMD EPYC).", "phono3py and FourPhonon, phonon Boltzmann transport with three-phonon scattering and randomly sampled four-phonon processes, after a fit of force constants to given forces (12 atoms, 686 three-phonon q-points): 4.0 min on 16 vCPUs (AMD EPYC).", "Together these used 11 vCPU-hours."]}}